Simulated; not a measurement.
{"formula": "Sr2CaWO6", "space_group": "P2_1/c", "property": "band gap", "method": {"name": "HSE06, without phonons or spin–orbit coupling, but for the values that name the coupling", "program": "dft", "known_error": "In our tests on 35 oxides of early transition metals to which it gave over 4 eV, HSE06's gap was always wider than the measured one, mostly an edge of absorption, by 1.0 eV on average."}, "notes": ["HSE06's band edges were sought on its k-mesh, at points where the ground state's bands lie at or near their edges, and where its own levels pointed to a narrower gap. So a place that symmetry doesn't fix is usually taken from those bands, and is only rough.", "The change that spin–orbit coupling makes to the gap is from HSE06 made self-consistent with it.", "Coordinates of k are in the reciprocal axes of the conventional cell."], "structure": {"cell": {"a": 5.759, "b": 5.876, "c": 10.026, "beta": 125.21}, "sites": [["Sr", "4e", 0.2391, 0.0429, 0.7484], ["Ca", "2a", 0, 0, 0], ["W", "2d", 0.5, 0, 0.5], ["O", "4e", 0.1915, 0.187, 0.4603], ["O", "4e", 0.2695, 0.7322, 0.4524], ["O", "4e", 0.3555, 0.0275, 0.2732]], "relaxed_in": "r²SCAN", "starting_structure": "a measured one from the Crystallography Open Database"}, "values": {"band_gap_eV": 4.65, "gap_type": "indirect", "valence_top_at": "near k = (0.02, 0.38, 0.22)", "conduction_bottom_at": "Γ", "least_direct_gap_eV": 4.7, "least_direct_gap_at": "Γ", "band_gap_with_spin_orbit_eV": 4.61, "least_direct_gap_with_spin_orbit_eV": 4.66}, "measured": ["The measured optical gap is 3.6 eV, at room temperature, from the onset of optical absorption, taken here to be of the form with space group P2_1/c (quoted by Berger and Neaton, Physical Review B, 2012).", "A measured optical gap includes the effect of vibrations, which usually narrow it, by as much as 1 eV in the widest gaps. The exciton's binding lowers it too, and only some calculations include that. It can lie above a calculated one where the gap is indirect or forbidden, or where it is read from a Tauc plot, which depends on the kind of transition that is assumed.", "Measured: band gap 3.51 eV (double perovskite, powder, optical gap quoted from earlier work).", "Measured: band gap 3.6 eV (powder, diffuse reflectance)."], "ground_state": {"method": "r²SCAN", "program": "dft", "energy_above_hull_meV_per_atom": 0, "band_gap_eV": 3.59, "band_gap_with_spin_orbit_eV": 3.54, "magnetic_order": "none"}, "run_times": {"this_property": ["HSE06 single point with band energies, 2 runs (20 atoms): 68 s (18 k-points, bands at 1 k-point) and 1.7 min (24 k-points, bands at 5 k-points) on 16 vCPUs.", "HSE06+SOC single point with band energies (20 atoms, 18 k-points, bands at 1 k-point): 1.9 min on 32 vCPUs (AMD EPYC).", "Together these used 1.8 vCPU-hours."]}}